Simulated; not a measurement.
{"formula": "ScAuGe", "space_group": "P6_3mc", "property": "surface energy and work function", "of": {"face": "(0 0 0 1)", "terminations": ["half a plane of Sc, with Au at 1.35 Å beneath it as cut", "half a plane of Sc, with Ge at 1.40 Å beneath it as cut"]}, "method": {"name": "r²SCAN on a slab", "program": "dft", "known_error": "In our r²SCAN tests, work functions were 0.2 eV too low on average and up to 0.7 (37 faces of 16 crystals), and five elements' mean surface energies within 21% of measurement; compounds' are untested."}, "notes": ["The surface stress is rough: in our test on one face of a metal, it went from 0.8 to 1.9 N/m with the mesh and the thickness.", "The cut leaves half of one plane on each side, and a face that ends in a whole plane can have very different values.", "The cut breaks 18.5 Sc–Au (2.84 to 3.27 Å), 18.5 Sc–Ge (2.86 to 3.24 Å), 6.2 Au–Ge (2.75 Å) and 6.2 Sc–Sc (3.46 Å) bonds per nm², for the two new faces together.", "The slab's two sides differ, so its energy and stress are their means, and any pair of numbers is in the order of the terminations.", "The slab is bare and stoichiometric. A learned potential (PET-OMat) chose its cut and starting positions, from which r²SCAN relaxed it, with its middle held. A reconstruction may have been missed, and no other thickness was tried.", "The values leave out spin–orbit coupling."], "values": {"mean_surface_energy_J_per_m2": 1.44, "work_function_eV": [2.5, 3.01], "mean_tensile_surface_stress_averaged_over_directions_N_per_m": 0.4, "outer_atoms_move_out_from_slab_middle_A": [{"Sc": -0.37}, {"Sc": -0.41}]}, "structure": {"cell": {"a": 4.324, "c": 6.914}, "sites": [["Sc", "2a", 0, 0, 0], ["Au", "2b", "1/3", "2/3", 0.1949], ["Ge", "2b", "1/3", "2/3", 0.7979]], "relaxed_in": "r²SCAN", "starting_structure": "a measured one from the Crystallography Open Database", "slab": {"atoms": 24, "thickness_A": 13.8, "surface_cell": {"a": 4.32, "b": 7.49, "gamma": 90.0}}}, "ground_state": {"method": "r²SCAN", "program": "dft", "energy_above_hull_meV_per_atom": 0, "magnetic_order": "none"}, "notes_on_the_results": {"notes": ["Another cut of this face gives 1.39 J/m², as the mean of its two sides."]}, "run_times": {"this_property": ["The learned potential PET-OMat, first guess at the structure, which DFT may not use (6 atoms): 7 s on 4 vCPUs (AMD EPYC).", "The learned potential PET-OMat, screening and relaxations of candidate slabs, 3 runs (at most 112 atoms): from 33 s (1 face) to 3.3 min (12 faces) on 16 vCPUs, summing to 4.7 min.", "r²SCAN relaxation in a fixed cell, 6 runs (cell with vacuum): from 13 s (12 atoms, 81 k-points, 5 steps) to 7.8 min (60 atoms, 20 k-points, 9 steps) on 16 vCPUs (AMD EPYC), summing to 15 min.", "r²SCAN single point, 7 runs: from 37 s (12 atoms, 1,040 k-points) to 3.6 min (60 atoms, 42 k-points, cell with vacuum) on 16 vCPUs, summing to 12 min.", "r²SCAN single point, 4 runs: from 18 s (6 atoms, 1,690 k-points) to 80 s (6 atoms, 1,872 k-points) on 4 vCPUs (AMD EPYC), summing to 3.4 min.", "Together these used 8.5 vCPU-hours.", "These runs were for 6 cuts of its faces together."]}}